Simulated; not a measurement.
{"formula": "Cr2O3", "space_group": "Ia-3", "property": "Bader charges", "method": {"name": "r²SCAN+U (U = 1 eV on Cr), with Bader's analysis of the density", "program": "our DFT code", "known_error": "In our tests on over 100 crystals, our DFT code's and VASP's mean charges of an element differed by 0.01 e in the median, and by about 0.3 e at most, in perchlorates, where our DFT code's match a calculation with all the electrons."}, "notes": ["A Bader charge is not an oxidation state: in a salt it's usually smaller, and in an alloy it also counts how the atoms share the space.", "Our own script averages the atoms' charges, and gives any maximum of the density on a bond between two like atoms of a non-metal or metalloid to those atoms.", "The remaining notes are on the crystal's structure and ground state.", "In our tests on oxides, the gap in r²SCAN with a U missed measured ones by 0.5 eV on average, and was about as often too wide as too narrow.", "r²SCAN+U can choose the wrong magnetic order, or give one to a crystal that really has none."], "structure": {"cell": {"a": 9.292}, "sites": [["Cr", "8a", 0, 0, 0], ["Cr", "24d", 0.2892, 0, 0.25], ["O", "48e", 0.0923, 0.1402, 0.6348]], "relaxed_in": "r²SCAN+U (U = 1 eV on Cr)", "starting_structure": "a calculated one from the Alexandria database"}, "values": {"mean_charges_e": {"Cr": 1.87, "O": -1.24}, "mean_basin_volumes_Å3": {"Cr": 8.0, "O": 11.4}}, "ground_state": {"method": "r²SCAN+U", "program": "our DFT code", "energy_above_hull_meV_per_atom": 65, "magnetic_order": "ferromagnetic"}, "notes_on_the_results": {"notes": ["The remaining notes are on the crystal's structure and ground state.", "The crystal lies 65 meV per atom above another structure of this formula, a measured one (COD 9015000) in space group R-3c.", "The gap depends on the magnetic order: on the k-points of the final runs in r²SCAN+U, an order with opposed spins at +4.9 meV per Cr has a gap about 0.5 eV wider than the given order's."]}, "run_times": {"this_property": ["Our DFT code, r²SCAN+U single point with Bader charges (40 atoms, 108 k-points, spin-polarised): 48 s on 16 vCPUs (Intel Xeon)."]}}